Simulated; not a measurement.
{"formula": "ScGeSbO6", "space_group": "P4_2nm", "property": "point defect", "of": {"defect": "Sc vacancy"}, "method": {"name": "HSE06 supercell at one k-point, with the atoms held where r²SCAN left them after a search in PBEsol, and corrected for its size", "program": "VASP 6.6.1, with our DFT code for the band gap and the permittivities, and pydefect 0.10.1 for the correction", "known_error": "This sort of defect wasn't checked systematically, but donors' levels deeper than 0.1 eV were 0.3 eV from measured ones on average, and anion vacancies' 0.5 eV; it binds localised holes less deeply than our study in r²SCAN, by up to 2 eV in the widest gaps."}, "notes": ["Charges from +3 to −3 were calculated, in a supercell of 90 atoms whose images lie 10.3 Å apart. There, at one mean-value k-point, away from Γ, VASP relaxed 40 defect structures with PBEsol, and then, with r²SCAN, the best at each charge that the defect held. A relaxation stops, often at its first step in the second functional, once it is predicted to gain under 4 meV more in the first or 8 meV in the second, and that gain is counted. One that runs out of steps may have up to 50 meV left. The size correction (after Kumagai and Oba) uses a static permittivity of 12.4 to 14.9 by axis.", "VASP then ran HSE06 on seven of the defect's structures and on the perfect cell, with the atoms held. Those are the states that were stable in r²SCAN or might become so, and the hybrid hasn't tested any other charge. The valence-band top is the perfect cell's highest level, moved by r²SCAN's step from its k-point to the true top, and the gap of 3.8 eV is HSE06's by our DFT code. These values leave out spin–orbit coupling, which hardly changes the ground state's gap.", "At a charge of −1 or above, the vacancy's holes can bond the anions around it in many ways. So further starting structures brought those anions together, or moved one towards the empty site. The most promising new structures, if any, were also relaxed in r²SCAN, and count where it finds them clearly lower. A still lower one isn't ruled out.", "Only the nearest neighbours are listed, so longer bonds may be left out.", "The remaining notes are on the crystal's structure and ground state.", "The gap in r²SCAN is typically 20 to 30% too narrow, by our tests."], "caution": "Some of these results are doubtful; see the notes after them.", "structure": {"cell": {"a": 4.631, "c": 9.16}, "sites": [["Sc", "2a", 0, 0, 0], ["Ge", "2a", 0, 0, 0.332], ["Sb", "2a", 0, 0, 0.6668], ["O", "4c", 0.184, 0.184, 0.4934], ["O", "4c", 0.1955, 0.1955, 0.1784], ["O", "4c", 0.2069, 0.2069, 0.8257]], "relaxed_in": "r²SCAN", "starting_structure": "a calculated one from the Alexandria database"}, "values": {"host_band_gap_eV": 3.79, "stable_charges": null, "transition_levels": [{"charges": "+2/+1", "above_valence_band_eV": null, "below_conduction_band_eV": null}, {"charges": "+1/0", "above_valence_band_eV": null, "below_conduction_band_eV": null}, {"charges": "0/-3", "above_valence_band_eV": null, "below_conduction_band_eV": null}]}, "ground_state": {"method": "r²SCAN", "program": "our DFT code", "energy_above_hull_meV_per_atom": 48, "magnetic_order": "none"}, "notes_on_the_results": {"notes": ["The study in r²SCAN has these doubts. At a charge of +3, but for the move of the valence-band top to HSE06's, holes are bound hardly more deeply than in the perfect crystal, if at all, and may lie on the host. So that charge isn't counted. By this method a hole also traps itself in the perfect crystal, by 0.27 eV, so no more than the rest of its depth binds it to the defect. Whether a charge more positive than −1 is stable isn't known, since that turns on an energy that this method can't give. The hybrid ran only on its structures, so a level beside a charge of +3 isn't settled here either.", "As the Fermi level rises through the gap, the defect's charge seems to go from +2 to +1, then 0, then −3. (+2/+1) isn't settled, and came out 0.33 eV above the valence-band top and 3.46 eV below the conduction-band bottom. (+1/0) isn't settled, and came out 1.17 eV above the valence-band top and 2.62 eV below the conduction-band bottom. (0/−3) isn't settled: at a charge of −1, a further hole may well be held like the one before it, but this method can't show by how much. The charge of 0 may not be stable at all, since the state at a charge of −1 may lie lower.", "Counting from the valence-band top, the study from r²SCAN's energies, in the same gap, has (+3/+1) at 0.26 eV; (+1/0) at 1.12 eV; (0/−2) unsettled at 1.18 eV; (−2/−3) at 1.72 eV. That study's energy at a charge of −2 isn't plain r²SCAN's, whose self-interaction tends to spread a carrier. The trapped hole's energy is taken from its orbital, as calculated in the same structure without that carrier. Not all of that study's levels are settled.", "At a charge of −3, its 6 nearest O (at first 2.08 Å away) move about 0.05 Å outwards. At a charge of 0, with one unpaired electron and 87% of the atoms' spin on two O, one O atom nearby moves 1.3 Å, and then has 1 O at 1.34 Å. At a charge of +1, one O atom nearby moves 2.0 Å, into the empty site, and then has 2 O at 1.42 to 1.56 Å. At a charge of +2, with one unpaired electron and 53% of the atoms' spin on one O, one O atom nearby moves 2.6 Å, into the empty site, and then has 2 O at 1.39 Å.", "At a charge of 0, HSE06 leaves a force of 1.8 eV/Å, net of any in the perfect cell, on an atom, so that state might gain up to some tenths of an eV by relaxing. With self-interaction taken out, the study in r²SCAN traps a hole 1.72 eV from the valence-band top, at a charge of −2. Methods can differ by half an eV or more on such a carrier, even on one structure.", "These further numbers aren't settled. By HSE06's own states, at +3, +2, +1, 0, −2 and −3, (0/−3) lies 1.42 eV above the valence-band top.", "HSE06 often makes so wide a gap too narrow, by a few tenths of an eV or, in the widest, by over 2 eV, so levels may lie further from one edge or both than is given, and one just inside the true gap may be missed.", "The remaining notes are on the crystal's structure and ground state.", "The crystal lies 48 meV per atom above another structure of this formula, one from our own calculations in space group P321."]}, "run_times": {"this_property": ["Our DFT code, r²SCAN single point (18 atoms, 75 k-points): 6 s on 4 vCPUs (AMD EPYC).", "Our DFT code, HSE06 single point (18 atoms, 75 k-points): 30 s on 16 vCPUs (AMD EPYC).", "Our DFT code, r²SCAN single point with band energies (18 atoms, 128 k-points, bands at 4 k-points): 9 s on 4 vCPUs (AMD EPYC).", "Our DFT code, r²SCAN DFPT Γ-point phonons, permittivity and Born charges with their ground state (18 atoms, 64 k-points, further k-points of its own for the field's response): 41 s on 16 vCPUs (AMD EPYC).", "pydefect, finite-size charge corrections, 60 runs: 2 to 4 s each on 4 vCPUs, summing to 2.4 min.", "Its runs, timed or not, include those on the perfect crystal, and the semilocal search for the defect's structures."]}}